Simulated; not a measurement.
{"series": "The ions of MoCl3X, in the gas", "what_changes": "the ligand X", "about": "These values are gathered from the members' own records, and the series may have further members that aren't given here. A pair of members is compared in the methods that have both. The methods disagree on it if two put it in opposite orders, each by more than any stated margin, and it's otherwise too close to tell if one is within that margin. Signs are counted likewise. A percentage is null where the mean size is within the margin. Agreement between methods doesn't show that they're right.", "quantities": [{"quantity": "the vertical ionisation energy, in eV", "methods_and_checks": ["Single points in PySCF, in a triple-zeta basis with diffuse functions (quadruple zeta for CCSD(T)), on ωB97X-D3(BJ) structures, with a shared spin–orbit shift and, unless the value is vertical, zero-point energy. A member may never have been made. The check that follows covers only the members that are marked as within it. On 24 measured vertical ionisation energies of transition metals' compounds (d⁰ and d¹⁰ halides and oxides, metallocenes and two carbonyls), ωB97M-V is off by a mean of 0.22 eV (2.3%), which passes the limit of 5% that was set beforehand, as do its trends."], "members": [{"member": "MoHCl3 (X = H)", "ωB97M-V": 9.21, "PBE0-D3(BJ)": 9.09, "r²SCAN-D4": 8.86, "B2GP-PLYP-D3(BJ)": 8.89, "CCSD(T)": 9.01}, {"member": "MoMeCl3 (X = Me)", "ωB97M-V": 8.73, "PBE0-D3(BJ)": 8.6, "r²SCAN-D4": 8.36, "B2GP-PLYP-D3(BJ)": 8.43, "CCSD(T)": 8.56}, {"member": "MoEtCl3 (X = Et)", "ωB97M-V": 8.57, "PBE0-D3(BJ)": 8.43, "r²SCAN-D4": 8.19, "B2GP-PLYP-D3(BJ)": 8.27, "CCSD(T)": 8.4}, {"member": "MoFCl3 (X = F)", "ωB97M-V": 9.34, "PBE0-D3(BJ)": 9.18, "r²SCAN-D4": 8.87, "B2GP-PLYP-D3(BJ)": 8.93, "CCSD(T)": 9.09}, {"member": "MoCl4 (X = Cl)", "ωB97M-V": 9.15, "PBE0-D3(BJ)": 8.98, "r²SCAN-D4": 8.7, "B2GP-PLYP-D3(BJ)": 8.69, "CCSD(T)": 8.89}, {"member": "MoCl3Br (X = Br)", "ωB97M-V": 9.02, "PBE0-D3(BJ)": 8.83, "r²SCAN-D4": 8.55, "B2GP-PLYP-D3(BJ)": 8.52, "CCSD(T)": 8.73}, {"member": "MoCl3I (X = I)", "note": "ωB97M-V is 0.35 eV from CCSD(T) for this value, so the main value is unsure.", "ωB97M-V": 8.79, "PBE0-D3(BJ)": 8.57, "r²SCAN-D4": 8.3, "B2GP-PLYP-D3(BJ)": 8.21, "CCSD(T)": 8.44}, {"member": "MoCl3(NH2) (X = NH2, amido)", "ωB97M-V": 8.47, "PBE0-D3(BJ)": 8.29, "r²SCAN-D4": 8.02, "B2GP-PLYP-D3(BJ)": 8.09, "CCSD(T)": 8.2}, {"member": "MoCl3(NMe2) (X = NMe2, dimethylamido)", "note": "In the reference determinant of B2GP-PLYP-D3(BJ), MoCl3(NMe2)⁺ at the neutral's structure is a mixture of spins (⟨S²⟩ is 1.16, against 0.75 for a pure doublet), which makes B2GP-PLYP-D3(BJ) less sure.", "ωB97M-V": 7.96, "PBE0-D3(BJ)": 7.75, "r²SCAN-D4": 7.48, "B2GP-PLYP-D3(BJ)": 7.92, "CCSD(T)": 7.72}, {"member": "MoCl3(NEtMe) (X = NEtMe, ethylmethylamido)", "note": "In the reference determinant of B2GP-PLYP-D3(BJ), MoCl3(NEtMe)⁺ at the neutral's structure is a mixture of spins (⟨S²⟩ is 1.19, against 0.75 for a pure doublet), which makes B2GP-PLYP-D3(BJ) less sure.", "ωB97M-V": 8.0, "PBE0-D3(BJ)": 7.79, "r²SCAN-D4": 7.52, "B2GP-PLYP-D3(BJ)": 7.99}, {"member": "MoCl3(NEt2) (X = NEt2, diethylamido)", "note": "In the reference determinant of B2GP-PLYP-D3(BJ), MoCl3(NEt2)⁺ at the neutral's structure is a mixture of spins (⟨S²⟩ is 1.21, against 0.75 for a pure doublet), which makes B2GP-PLYP-D3(BJ) less sure.", "ωB97M-V": 7.94, "PBE0-D3(BJ)": 7.72, "r²SCAN-D4": 7.45, "B2GP-PLYP-D3(BJ)": 7.96}, {"member": "MoCl3(OMe) (X = OMe, methoxo)", "ωB97M-V": 8.59, "PBE0-D3(BJ)": 8.38, "r²SCAN-D4": 8.07, "B2GP-PLYP-D3(BJ)": 8.11, "CCSD(T)": 8.31}, {"member": "MoCl3(OEt) (X = OEt, ethoxo)", "ωB97M-V": 8.48, "PBE0-D3(BJ)": 8.28, "r²SCAN-D4": 7.99, "B2GP-PLYP-D3(BJ)": 8.01, "CCSD(T)": 8.2}, {"member": "MoCl3(OiPr) (X = OiPr, isopropoxo)", "ωB97M-V": 8.39, "PBE0-D3(BJ)": 8.19, "r²SCAN-D4": 7.89, "B2GP-PLYP-D3(BJ)": 7.91}, {"member": "MoCl3(OtBu) (X = OtBu, tert-butoxo)", "ωB97M-V": 8.34, "PBE0-D3(BJ)": 8.13, "r²SCAN-D4": 7.83, "B2GP-PLYP-D3(BJ)": 7.85}], "agreement": {"margin": 0.05, "all methods": {"on_each_member's_sign": {"agree": 15, "disagree": 0}, "on_each_pair's_order": {"agree": 87, "disagree": 6, "too_close_to_tell": 12}}, "PBE0-D3(BJ) against ωB97M-V": {"on_each_member's_sign": {"agree": 15, "disagree": 0}, "on_each_pair's_order": {"agree": 99, "disagree": 0, "too_close_to_tell": 6}, "mean_difference": -0.185, "mean_absolute_difference_as_percent_of_the_mean_size": 2.1, "mean_absolute_difference_in_changes_between_members_as_percent_of_their_mean_size": 7.2}, "r²SCAN-D4 against ωB97M-V": {"on_each_member's_sign": {"agree": 15, "disagree": 0}, "on_each_pair's_order": {"agree": 97, "disagree": 1, "too_close_to_tell": 7}, "mean_difference": -0.46, "mean_absolute_difference_as_percent_of_the_mean_size": 5.3, "mean_absolute_difference_in_changes_between_members_as_percent_of_their_mean_size": 10.7}, "B2GP-PLYP-D3(BJ) against ωB97M-V": {"on_each_member's_sign": {"agree": 15, "disagree": 0}, "on_each_pair's_order": {"agree": 87, "disagree": 6, "too_close_to_tell": 12}, "mean_difference": -0.347, "mean_absolute_difference_as_percent_of_the_mean_size": 4.1, "mean_absolute_difference_in_changes_between_members_as_percent_of_their_mean_size": 40.0}, "CCSD(T) against ωB97M-V": {"on_each_member's_sign": {"agree": 11, "disagree": 0}, "on_each_pair's_order": {"agree": 51, "disagree": 1, "too_close_to_tell": 3}, "mean_difference": -0.251, "mean_absolute_difference_as_percent_of_the_mean_size": 2.9, "mean_absolute_difference_in_changes_between_members_as_percent_of_their_mean_size": 13.3}}}, {"quantity": "the adiabatic ionisation energy, in eV", "methods_and_checks": ["Single points in PySCF, in a triple-zeta basis with diffuse functions (quadruple zeta for CCSD(T)), on ωB97X-D3(BJ) structures, with a shared spin–orbit shift and, unless the value is vertical, zero-point energy. A member may never have been made. Each ion has the lowest form that any start reached. Other isomers weren't searched for, and may lie lower. The check that follows covers only the members that are marked as within it. On 23 measured adiabatic ionisation energies of transition metals' compounds (small oxides, carbonyls, Cp compounds and three monofluorides), ωB97M-V is off by a mean of 0.22 eV (2.9%), which passes the limit of 5% that was set beforehand, as do its trends."], "members": [{"member": "MoHCl3 (X = H)", "ωB97M-V": 9.02, "PBE0-D3(BJ)": 8.91, "r²SCAN-D4": 8.75, "B2GP-PLYP-D3(BJ)": 8.75, "CCSD(T)": 8.88}, {"member": "MoMeCl3 (X = Me)", "ωB97M-V": 8.54, "PBE0-D3(BJ)": 8.4, "r²SCAN-D4": 8.24, "B2GP-PLYP-D3(BJ)": 8.28, "CCSD(T)": 8.43}, {"member": "MoEtCl3 (X = Et)", "note": "MoEtCl3⁺ has 1 new Mo–H contact at a bonding distance (2.12 Å). So this value isn't comparable with an intact ion's.", "ωB97M-V": 8.23, "PBE0-D3(BJ)": 8.1, "r²SCAN-D4": 7.97, "B2GP-PLYP-D3(BJ)": 8.0, "CCSD(T)": 8.14}, {"member": "MoFCl3 (X = F)", "ωB97M-V": 9.11, "PBE0-D3(BJ)": 8.95, "r²SCAN-D4": 8.74, "B2GP-PLYP-D3(BJ)": 8.8, "CCSD(T)": 8.95}, {"member": "MoCl4 (X = Cl)", "ωB97M-V": 8.97, "PBE0-D3(BJ)": 8.8, "r²SCAN-D4": 8.61, "B2GP-PLYP-D3(BJ)": 8.61, "CCSD(T)": 8.79}, {"member": "MoCl3Br (X = Br)", "ωB97M-V": 8.87, "PBE0-D3(BJ)": 8.68, "r²SCAN-D4": 8.5, "B2GP-PLYP-D3(BJ)": 8.46, "CCSD(T)": 8.67}, {"member": "MoCl3I (X = I)", "ωB97M-V": 8.7, "PBE0-D3(BJ)": 8.49, "r²SCAN-D4": 8.31, "B2GP-PLYP-D3(BJ)": 8.21, "CCSD(T)": 8.45}, {"member": "MoCl3(NH2) (X = NH2, amido)", "ωB97M-V": 8.15, "PBE0-D3(BJ)": 7.97, "r²SCAN-D4": 7.79, "B2GP-PLYP-D3(BJ)": 7.82, "CCSD(T)": 7.97}, {"member": "MoCl3(NMe2) (X = NMe2, dimethylamido)", "note": "In the reference determinant of B2GP-PLYP-D3(BJ), MoCl3(NMe2)⁺ is a mixture of spins (⟨S²⟩ is 1.00, against 0.75 for a pure doublet), which makes B2GP-PLYP-D3(BJ) less sure.", "ωB97M-V": 7.64, "PBE0-D3(BJ)": 7.44, "r²SCAN-D4": 7.25, "B2GP-PLYP-D3(BJ)": 7.48, "CCSD(T)": 7.45}, {"member": "MoCl3(NEtMe) (X = NEtMe, ethylmethylamido)", "note": "In the reference determinant of B2GP-PLYP-D3(BJ), MoCl3(NEtMe)⁺ is a mixture of spins (⟨S²⟩ is 0.99, against 0.75 for a pure doublet), which makes B2GP-PLYP-D3(BJ) less sure.", "ωB97M-V": 7.59, "PBE0-D3(BJ)": 7.38, "r²SCAN-D4": 7.18, "B2GP-PLYP-D3(BJ)": 7.42}, {"member": "MoCl3(NEt2) (X = NEt2, diethylamido)", "note": "In the reference determinant of B2GP-PLYP-D3(BJ), MoCl3(NEt2)⁺ is a mixture of spins (⟨S²⟩ is 1.02, against 0.75 for a pure doublet), which makes B2GP-PLYP-D3(BJ) less sure.", "ωB97M-V": 7.53, "PBE0-D3(BJ)": 7.32, "r²SCAN-D4": 7.12, "B2GP-PLYP-D3(BJ)": 7.39}, {"member": "MoCl3(OMe) (X = OMe, methoxo)", "ωB97M-V": 8.21, "PBE0-D3(BJ)": 8.04, "r²SCAN-D4": 7.84, "B2GP-PLYP-D3(BJ)": 7.84, "CCSD(T)": 8.02}, {"member": "MoCl3(OEt) (X = OEt, ethoxo)", "ωB97M-V": 8.08, "PBE0-D3(BJ)": 7.92, "r²SCAN-D4": 7.73, "B2GP-PLYP-D3(BJ)": 7.71, "CCSD(T)": 7.9}, {"member": "MoCl3(OiPr) (X = OiPr, isopropoxo)", "ωB97M-V": 7.98, "PBE0-D3(BJ)": 7.82, "r²SCAN-D4": 7.63, "B2GP-PLYP-D3(BJ)": 7.61}, {"member": "MoCl3(OtBu) (X = OtBu, tert-butoxo)", "ωB97M-V": 7.89, "PBE0-D3(BJ)": 7.73, "r²SCAN-D4": 7.53, "B2GP-PLYP-D3(BJ)": 7.5}], "agreement": {"margin": 0.05, "all methods": {"on_each_member's_sign": {"agree": 15, "disagree": 0}, "on_each_pair's_order": {"agree": 96, "disagree": 1, "too_close_to_tell": 8}}, "PBE0-D3(BJ) against ωB97M-V": {"on_each_member's_sign": {"agree": 15, "disagree": 0}, "on_each_pair's_order": {"agree": 100, "disagree": 0, "too_close_to_tell": 5}, "mean_difference": -0.171, "mean_absolute_difference_as_percent_of_the_mean_size": 2.1, "mean_absolute_difference_in_changes_between_members_as_percent_of_their_mean_size": 5.5}, "r²SCAN-D4 against ωB97M-V": {"on_each_member's_sign": {"agree": 15, "disagree": 0}, "on_each_pair's_order": {"agree": 100, "disagree": 0, "too_close_to_tell": 5}, "mean_difference": -0.355, "mean_absolute_difference_as_percent_of_the_mean_size": 4.3, "mean_absolute_difference_in_changes_between_members_as_percent_of_their_mean_size": 7.8}, "B2GP-PLYP-D3(BJ) against ωB97M-V": {"on_each_member's_sign": {"agree": 15, "disagree": 0}, "on_each_pair's_order": {"agree": 97, "disagree": 1, "too_close_to_tell": 7}, "mean_difference": -0.309, "mean_absolute_difference_as_percent_of_the_mean_size": 3.7, "mean_absolute_difference_in_changes_between_members_as_percent_of_their_mean_size": 18.5}, "CCSD(T) against ωB97M-V": {"on_each_member's_sign": {"agree": 11, "disagree": 0}, "on_each_pair's_order": {"agree": 51, "disagree": 0, "too_close_to_tell": 4}, "mean_difference": -0.17, "mean_absolute_difference_as_percent_of_the_mean_size": 2.0, "mean_absolute_difference_in_changes_between_members_as_percent_of_their_mean_size": 8.9}}}, {"quantity": "the adiabatic electron affinity, in eV", "methods_and_checks": ["Single points in PySCF, in a triple-zeta basis with diffuse functions (quadruple zeta for CCSD(T)), on ωB97X-D3(BJ) structures, with a shared spin–orbit shift and, unless the value is vertical, zero-point energy. A member may never have been made. Each ion has the lowest form that any start reached. Other isomers weren't searched for, and may lie lower. The check that follows covers only the members that are marked as within it. On 36 measured adiabatic electron affinities of transition metals' compounds (mostly oxides and carbonyls, with only two halides), ωB97M-V is off by a mean of 0.20 eV (9.8%), which passes the limit of 12% that was set beforehand, as do its trends."], "members": [{"member": "MoHCl3 (X = H)", "ωB97M-V": 2.57, "PBE0-D3(BJ)": 2.41, "r²SCAN-D4": 2.28, "B2GP-PLYP-D3(BJ)": 2.37, "CCSD(T)": 2.49}, {"member": "MoMeCl3 (X = Me)", "ωB97M-V": 2.44, "PBE0-D3(BJ)": 2.25, "r²SCAN-D4": 2.12, "B2GP-PLYP-D3(BJ)": 2.23, "CCSD(T)": 2.38}, {"member": "MoEtCl3 (X = Et)", "ωB97M-V": 2.4, "PBE0-D3(BJ)": 2.21, "r²SCAN-D4": 2.08, "B2GP-PLYP-D3(BJ)": 2.19, "CCSD(T)": 2.34}, {"member": "MoFCl3 (X = F)", "ωB97M-V": 2.77, "PBE0-D3(BJ)": 2.55, "r²SCAN-D4": 2.4, "B2GP-PLYP-D3(BJ)": 2.55, "CCSD(T)": 2.7}, {"member": "MoCl4 (X = Cl)", "ωB97M-V": 2.92, "PBE0-D3(BJ)": 2.69, "r²SCAN-D4": 2.51, "B2GP-PLYP-D3(BJ)": 2.66, "CCSD(T)": 2.83}, {"member": "MoCl3Br (X = Br)", "ωB97M-V": 2.96, "PBE0-D3(BJ)": 2.72, "r²SCAN-D4": 2.55, "B2GP-PLYP-D3(BJ)": 2.65, "CCSD(T)": 2.84}, {"member": "MoCl3I (X = I)", "ωB97M-V": 3.03, "PBE0-D3(BJ)": 2.77, "r²SCAN-D4": 2.6, "B2GP-PLYP-D3(BJ)": 2.67, "CCSD(T)": 2.87}, {"member": "MoCl3(NH2) (X = NH2, amido)", "ωB97M-V": 2.51, "PBE0-D3(BJ)": 2.3, "r²SCAN-D4": 2.18, "B2GP-PLYP-D3(BJ)": 2.29, "CCSD(T)": 2.45}, {"member": "MoCl3(NMe2) (X = NMe2, dimethylamido)", "ωB97M-V": 2.27, "PBE0-D3(BJ)": 2.07, "r²SCAN-D4": 1.94, "B2GP-PLYP-D3(BJ)": 2.0, "CCSD(T)": 2.19}, {"member": "MoCl3(NEtMe) (X = NEtMe, ethylmethylamido)", "ωB97M-V": 2.23, "PBE0-D3(BJ)": 2.03, "r²SCAN-D4": 1.92, "B2GP-PLYP-D3(BJ)": 1.97}, {"member": "MoCl3(NEt2) (X = NEt2, diethylamido)", "ωB97M-V": 2.24, "PBE0-D3(BJ)": 2.03, "r²SCAN-D4": 1.93, "B2GP-PLYP-D3(BJ)": 1.97}, {"member": "MoCl3(OMe) (X = OMe, methoxo)", "ωB97M-V": 2.48, "PBE0-D3(BJ)": 2.28, "r²SCAN-D4": 2.16, "B2GP-PLYP-D3(BJ)": 2.24, "CCSD(T)": 2.4}, {"member": "MoCl3(OEt) (X = OEt, ethoxo)", "ωB97M-V": 2.49, "PBE0-D3(BJ)": 2.28, "r²SCAN-D4": 2.14, "B2GP-PLYP-D3(BJ)": 2.24, "CCSD(T)": 2.41}, {"member": "MoCl3(OiPr) (X = OiPr, isopropoxo)", "ωB97M-V": 2.46, "PBE0-D3(BJ)": 2.25, "r²SCAN-D4": 2.12, "B2GP-PLYP-D3(BJ)": 2.21}, {"member": "MoCl3(OtBu) (X = OtBu, tert-butoxo)", "ωB97M-V": 2.38, "PBE0-D3(BJ)": 2.16, "r²SCAN-D4": 2.02, "B2GP-PLYP-D3(BJ)": 2.11}], "agreement": {"margin": 0.05, "all methods": {"on_each_member's_sign": {"agree": 15, "disagree": 0}, "on_each_pair's_order": {"agree": 83, "disagree": 0, "too_close_to_tell": 22}}, "PBE0-D3(BJ) against ωB97M-V": {"on_each_member's_sign": {"agree": 15, "disagree": 0}, "on_each_pair's_order": {"agree": 87, "disagree": 0, "too_close_to_tell": 18}, "mean_difference": -0.21, "mean_absolute_difference_as_percent_of_the_mean_size": 8.3, "mean_absolute_difference_in_changes_between_members_as_percent_of_their_mean_size": 8.8}, "r²SCAN-D4 against ωB97M-V": {"on_each_member's_sign": {"agree": 15, "disagree": 0}, "on_each_pair's_order": {"agree": 88, "disagree": 0, "too_close_to_tell": 17}, "mean_difference": -0.347, "mean_absolute_difference_as_percent_of_the_mean_size": 13.6, "mean_absolute_difference_in_changes_between_members_as_percent_of_their_mean_size": 16.0}, "B2GP-PLYP-D3(BJ) against ωB97M-V": {"on_each_member's_sign": {"agree": 15, "disagree": 0}, "on_each_pair's_order": {"agree": 85, "disagree": 0, "too_close_to_tell": 20}, "mean_difference": -0.253, "mean_absolute_difference_as_percent_of_the_mean_size": 10.0, "mean_absolute_difference_in_changes_between_members_as_percent_of_their_mean_size": 15.7}, "CCSD(T) against ωB97M-V": {"on_each_member's_sign": {"agree": 11, "disagree": 0}, "on_each_pair's_order": {"agree": 45, "disagree": 0, "too_close_to_tell": 10}, "mean_difference": -0.0855, "mean_absolute_difference_as_percent_of_the_mean_size": 3.3, "mean_absolute_difference_in_changes_between_members_as_percent_of_their_mean_size": 10.4}}}, {"quantity": "the peak of the total cross section for ionisation by electrons, in Å²", "methods_and_checks": ["The binary-encounter-Bethe (BEB) model, on PySCF's Hartree–Fock orbitals with its threshold moved to DFT's ionisation energy, or on G₀W₀'s levels from ωB97X-D3(BJ). Both have core potentials beyond Ne. On 1 measured peak cross section of a transition metal's compound, BEB on Hartree–Fock's levels is off by 0.30 Å² (2.0%), but that is too few to judge."], "members": [{"member": "MoHCl3 (X = H)", "BEB on Hartree–Fock's levels": 13.6, "BEB on G₀W₀'s levels": 15.6}, {"member": "MoMeCl3 (X = Me)", "BEB on Hartree–Fock's levels": 16.2, "BEB on G₀W₀'s levels": 18.6}, {"member": "MoEtCl3 (X = Et)", "BEB on Hartree–Fock's levels": 18.6, "BEB on G₀W₀'s levels": 21.5}, {"member": "MoFCl3 (X = F)", "BEB on Hartree–Fock's levels": 13.5, "BEB on G₀W₀'s levels": 15.7}, {"member": "MoCl4 (X = Cl)", "BEB on Hartree–Fock's levels": 15.7, "BEB on G₀W₀'s levels": 18.2}, {"member": "MoCl3Br (X = Br)", "BEB on Hartree–Fock's levels": 16.5, "BEB on G₀W₀'s levels": 19.1}, {"member": "MoCl3I (X = I)", "BEB on Hartree–Fock's levels": 17.7, "BEB on G₀W₀'s levels": 20.4}, {"member": "MoCl3(NH2) (X = NH2, amido)", "BEB on Hartree–Fock's levels": 15.5, "BEB on G₀W₀'s levels": 18.3}, {"member": "MoCl3(NMe2) (X = NMe2, dimethylamido)", "BEB on Hartree–Fock's levels": 20.3, "BEB on G₀W₀'s levels": 24.0}, {"member": "MoCl3(NEtMe) (X = NEtMe, ethylmethylamido)", "BEB on Hartree–Fock's levels": 22.7, "BEB on G₀W₀'s levels": 26.8}, {"member": "MoCl3(NEt2) (X = NEt2, diethylamido)", "BEB on Hartree–Fock's levels": 25.1, "BEB on G₀W₀'s levels": 29.6}, {"member": "MoCl3(OMe) (X = OMe, methoxo)", "BEB on Hartree–Fock's levels": 16.8, "BEB on G₀W₀'s levels": 19.9}, {"member": "MoCl3(OEt) (X = OEt, ethoxo)", "BEB on Hartree–Fock's levels": 19.0, "BEB on G₀W₀'s levels": 22.5}, {"member": "MoCl3(OiPr) (X = OiPr, isopropoxo)", "BEB on Hartree–Fock's levels": 21.4, "BEB on G₀W₀'s levels": 25.3}, {"member": "MoCl3(OtBu) (X = OtBu, tert-butoxo)", "BEB on Hartree–Fock's levels": 23.8, "BEB on G₀W₀'s levels": 28.1}], "agreement": {"BEB on G₀W₀'s levels against BEB on Hartree–Fock's levels": {"on_each_member's_sign": {"agree": 15, "disagree": 0}, "on_each_pair's_order": {"agree": 103, "disagree": 2}, "mean_difference": 3.15, "mean_absolute_difference_as_percent_of_the_mean_size": 17.1, "mean_absolute_difference_in_changes_between_members_as_percent_of_their_mean_size": 22.4}}}, {"quantity": "the mean static electronic polarisability, in Å³", "methods_and_checks": ["ωB97M-V without its VV10 term, in PySCF, with all electrons in x2c-TZVPPall and diffuse functions. The polarisability is the electronic part alone, from the dipole in small static fields. The check that follows covers only the members that are marked as within it. On 16 measured polarisabilities (of hydrides, halides, three metallocenes and OsO4), ωB97M-V is off by a mean of 0.31 Å³ (3.6%), which passes the limit of 6% that was set beforehand, as do its trends."], "members": [{"member": "MoHCl3 (X = H)", "ωB97M-V": 12.8}, {"member": "MoMeCl3 (X = Me)", "ωB97M-V": 15.0}, {"member": "MoEtCl3 (X = Et)", "ωB97M-V": 16.8}, {"member": "MoFCl3 (X = F)", "ωB97M-V": 12.7}, {"member": "MoCl4 (X = Cl)", "ωB97M-V": 15.2}, {"member": "MoCl3Br (X = Br)", "ωB97M-V": 16.5}, {"member": "MoCl3I (X = I)", "ωB97M-V": 18.6}, {"member": "MoCl3(NH2) (X = NH2, amido)", "ωB97M-V": 14.3}, {"member": "MoCl3(NMe2) (X = NMe2, dimethylamido)", "ωB97M-V": 18.3}, {"member": "MoCl3(NEtMe) (X = NEtMe, ethylmethylamido)", "ωB97M-V": 19.9}, {"member": "MoCl3(NEt2) (X = NEt2, diethylamido)", "ωB97M-V": 21.6}, {"member": "MoCl3(OMe) (X = OMe, methoxo)", "ωB97M-V": 15.5}, {"member": "MoCl3(OEt) (X = OEt, ethoxo)", "ωB97M-V": 17.2}, {"member": "MoCl3(OiPr) (X = OiPr, isopropoxo)", "ωB97M-V": 19.1}, {"member": "MoCl3(OtBu) (X = OtBu, tert-butoxo)", "ωB97M-V": 21.0}]}]}